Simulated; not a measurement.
{"material": "amorphous Zr₈₄Ti₁₆ oxide", "family": "amorphous high-κ oxides", "design": {"base": "Zr", "second": "Ti", "second_percent": 16, "third": null, "third_percent": 0, "fourth": null, "fourth_percent": 0, "nitrogen": 0}, "nominal_atomic_percent": {"O": 66.67, "Ti": 5.33, "Zr": 28.0}, "method": "One cell of this glass, which learned potentials quenched from the melt and DFT then relaxed. One cell's values scatter about the glass's. Springs kept the hot anions from pairing. So fast a quench leaves more disorder than a real glass has, and the composition may really crystallise or unmix. VASP then calculated the cells in r²SCAN+rVV10 at one k-point, without spin. A cell counts as relaxed if no force is over 0.15 eV/Å. A learned potential proposes how the ions follow a strain or a field, and directions in which it slides are pinned. That can leave one cell's modulus a fifth too high. The moduli are Voigt's averages, an upper bound. Neighbours are counted within 1.32 times the cation's usual distance to its three nearest anions, and their means are over the cations. The mean bond length averages each kind of bond's median. The formation energy is from the elements' crystals and molecules, whose runs had their own cutoff and k-meshes, with no correction. The electrons' responses are plain r²SCAN's. The spectrum is of independent electrons on a finer mesh, with the empty bands raised by HSE06's shift. Tauc's line is fitted where α is 30,000 to 200,000 per cm, and no gap is given where it ends well below the cells' lowest transitions. The index is at 633 nm, from ε∞ in a finite field, with that spectrum's dispersion.", "check_against_measurements": {"summary": "Against measurements on dense films and bulk glasses of oxides and oxynitrides, this method's mean error, and its root-mean-square error in a change, were: density 1% low and 5% (45 cases); Young's modulus 18% low and 21% (29 cases); index 1% high and 3% (34 cases); dielectric constant κ 3% low and 37% (76 cases); Tauc gap 13% low and 23% (31 cases, and 1 with no value). Over amorphous materials of all sorts, they were 1% high and 2% for 50 bond lengths, and 1% high and 13% for 53 coordination numbers. No formation energy or thermal conductivity was compared.", "properties": {"density": {"bar": "met", "least_change_taken_as_resolved": "12%"}, "Young's modulus": {"bar": "missed, with an error in a change of 21% (23% among films), against a bar of 11% and 64% for predicting no change", "least_change_taken_as_resolved": "26%"}, "refractive index": {"bar": "missed, with an error in a change of 4.1% among films, against a bar of 3.5% and 19% for predicting no change", "least_change_taken_as_resolved": "7%"}, "dielectric constant κ": {"bar": "missed, with an error in a change of 37% (45% among films), against a bar of 15% and 90% for predicting no change", "least_change_taken_as_resolved": "57%"}, "Tauc gap": {"bar": "missed, with an error in a change of 23%, against a bar of 9% and 39% for predicting no change", "least_change_taken_as_resolved": "26%"}, "mean bond length": {"bar": "missed, with an error in a change of 2.7% among films, against a bar of 2% and 22% for predicting no change", "least_change_taken_as_resolved": "4%"}, "mean coordination number": {"bar": "missed, with an error in a change of 13% (15% among films), against a bar of 10% and 69% for predicting no change", "least_change_taken_as_resolved": "17%"}}}, "known_limit": "In the comparison with measurements, five of nine films with much La or Zr had a calculated κ of 1.6 to 1.8 times the measured one, though two of LaLuO₃ had a third too little. So a rise in κ that comes from adding either may not be real.", "atoms_in_the_cell": {"O": 66, "Ti": 5, "Zr": 28}, "density_g_per_cm3": 5.2, "youngs_modulus_gpa": 141.747, "mean_coordination": 6.333, "mean_bond_length_angstrom": 2.103, "formation_energy_ev_per_atom": -3.601, "bulk_modulus_gpa": 138.783, "shear_modulus_gpa": 53.298, "failures": [], "structure_from_the_learned_potential": {"cubic_cell_side_angstrom": 10.735, "positions_angstrom": {"O": [[10.151, 9.45, 8.554], [3.199, 10.185, 1.305], [3.48, 8.477, 7.345], [7.536, 5.003, 9.613], [1.003, 7.349, 6.295], [4.814, 1.579, 3.09], [0.904, 0.443, 2.66], [4.449, 4.78, 9.385], [7.346, 7.66, 5.21], [5.706, 8.098, 9.073], [10.179, 4.432, 8.04], [5.825, 3.746, 4.192], [7.726, 3.848, 7.148], [0.171, 5.116, 5.419], [1.98, 9.212, 9.473], [4.02, 4.304, 1.663], [9.78, 4.418, 10.564], [1.056, 3.053, 0.605], [10.279, 6.752, 0.396], [3.326, 3.152, 4.681], [0.779, 8.852, 1.214], [0.495, 0.598, 0.136], [2.453, 5.392, 4.355], [9.322, 2.983, 5.532], [8.878, 6.417, 7.241], [4.972, 3.526, 6.638], [1.695, 3.484, 6.651], [9.124, 4.021, 2.225], [6.315, 2.848, 10.235], [3.245, 9.904, 3.848], [5.42, 10.54, 5.127], [7.097, 1.699, 5.047], [4.288, 10.712, 9.03], [7.998, 7.362, 1.774], [3.22, 5.801, 7.013], [5.839, 6.043, 7.372], [9.486, 1.557, 3.196], [8.928, 9.612, 3.575], [8.111, 5.131, 4.576], [9.517, 1.604, 8.439], [9.261, 1.991, 0.339], [6.612, 4.887, 1.939], [7.009, 2.422, 2.05], [6.391, 1.694, 7.931], [2.523, 7.606, 2.779], [6.3, 8.988, 3.258], [0.562, 8.929, 3.902], [3.752, 0.942, 6.561], [1.585, 1.506, 8.727], [5.503, 7.413, 1.412], [6.711, 9.428, 6.986], [3.724, 1.955, 10.629], [7.405, 10.472, 9.572], [0.769, 3.48, 2.968], [8.942, 0.077, 5.886], [8.118, 7.661, 9.434], [0.937, 1.777, 4.953], [4.908, 6.243, 3.82], [0.999, 10.372, 6.338], [1.697, 4.302, 9.172], [10.467, 6.499, 2.987], [0.733, 6.886, 8.788], [3.449, 7.076, 10.472], [5.835, 10.302, 0.829], [1.954, 5.628, 0.998], [8.809, 9.502, 0.71]], "Ti": [[5.485, 3.396, 2.453], [9.031, 4.818, 6.11], [1.457, 3.592, 4.636], [10.688, 1.791, 1.737], [1.98, 9.583, 2.655]], "Zr": [[3.866, 6.403, 1.898], [2.472, 0.305, 10.289], [3.035, 3.856, 10.61], [1.213, 5.358, 7.319], [7.328, 9.676, 4.943], [10.461, 0.096, 4.5], [5.833, 0.905, 9.957], [8.153, 3.088, 3.8], [7.188, 7.535, 7.547], [5.046, 1.911, 5.182], [4.24, 6.789, 8.608], [0.07, 2.911, 9.449], [9.744, 8.378, 2.149], [1.878, 1.472, 6.744], [4.739, 9.96, 7.202], [4.226, 4.963, 5.391], [9.35, 6.04, 9.324], [1.136, 6.921, 4.336], [7.858, 3.761, 0.586], [6.934, 8.572, 0.236], [1.446, 7.492, 10.643], [9.415, 10.699, 9.887], [1.072, 8.85, 7.659], [0.085, 4.958, 1.571], [6.106, 3.911, 8.368], [6.792, 6.813, 3.307], [4.864, 10.339, 2.727], [8.187, 1.789, 6.876]]}}, "structure_relaxed_by_dft": {"cubic_cell_side_angstrom": 10.712, "positions_angstrom": {"O": [[10.089, 9.373, 8.566], [3.208, 10.159, 1.317], [3.325, 8.482, 7.288], [7.534, 4.953, 9.581], [0.952, 7.318, 6.273], [4.785, 1.558, 3.081], [0.886, 0.45, 2.633], [4.413, 4.756, 9.321], [7.314, 7.665, 5.232], [5.518, 8.251, 8.694], [10.111, 4.433, 8.011], [5.784, 3.695, 4.162], [7.687, 3.86, 7.093], [0.167, 5.096, 5.387], [1.953, 9.205, 9.461], [4.093, 4.321, 1.61], [9.776, 4.45, 10.533], [1.057, 3.064, 0.596], [10.262, 6.775, 0.396], [3.295, 3.089, 4.724], [0.814, 8.833, 1.217], [0.467, 0.626, 0.104], [2.466, 5.332, 4.297], [9.296, 3.012, 5.502], [8.855, 6.437, 7.237], [4.965, 3.486, 6.624], [1.641, 3.461, 6.644], [9.164, 3.955, 2.217], [6.252, 2.876, 10.284], [3.197, 9.911, 3.89], [5.394, 10.477, 5.056], [7.076, 1.675, 5.043], [4.26, 10.703, 9.045], [8.035, 7.335, 1.831], [3.182, 5.778, 6.942], [5.815, 6.016, 7.349], [9.451, 1.559, 3.207], [8.944, 9.588, 3.583], [8.062, 5.162, 4.551], [9.52, 1.59, 8.4], [9.226, 2.019, 0.316], [6.69, 4.826, 2.019], [7.007, 2.363, 2.052], [6.411, 1.719, 7.986], [2.576, 7.609, 2.769], [6.348, 8.955, 3.201], [0.581, 8.895, 3.886], [3.772, 0.887, 6.587], [1.63, 1.543, 8.717], [5.547, 7.375, 1.361], [6.788, 9.514, 6.94], [3.719, 1.957, 10.655], [7.373, 10.43, 9.625], [0.785, 3.429, 2.948], [8.946, 0.11, 5.867], [7.912, 7.607, 9.471], [0.936, 1.765, 4.941], [4.927, 6.228, 3.823], [0.97, 10.359, 6.336], [1.677, 4.305, 9.136], [10.508, 6.464, 2.981], [0.744, 6.867, 8.772], [3.474, 7.059, 10.414], [5.806, 10.303, 0.879], [1.982, 5.612, 0.988], [8.841, 9.505, 0.772]], "Ti": [[5.452, 3.295, 2.424], [9.002, 4.821, 6.113], [1.422, 3.581, 4.635], [10.639, 1.82, 1.769], [1.987, 9.584, 2.643]], "Zr": [[3.908, 6.404, 1.868], [2.461, 0.314, 10.278], [3.023, 3.859, 10.578], [1.177, 5.333, 7.312], [7.333, 9.703, 4.911], [10.464, 0.095, 4.505], [5.797, 0.926, 9.987], [8.091, 3.114, 3.776], [7.148, 7.57, 7.465], [5.009, 1.865, 5.19], [4.181, 6.769, 8.503], [0.058, 2.907, 9.429], [9.782, 8.346, 2.181], [1.904, 1.462, 6.729], [4.747, 9.851, 7.256], [4.227, 4.92, 5.356], [9.29, 6.077, 9.32], [1.19, 6.909, 4.327], [7.852, 3.745, 0.581], [6.99, 8.623, 0.386], [1.467, 7.485, 10.608], [9.39, 10.676, 9.866], [1.061, 8.815, 7.625], [0.11, 4.945, 1.557], [6.08, 3.902, 8.363], [6.845, 6.717, 3.351], [4.853, 10.273, 2.779], [8.171, 1.796, 6.858]]}}, "run_times": ["melt and quench on the learned potential PET-MAD-S 1.6 (with VASP's single points, to correct its pressure), 6 runs (99 to 102 atoms): 6,944 to 9,724 s each on 4 vCPUs (AMD EPYC).", "r²SCAN+rVV10 relaxation in VASP, 6 runs (99 to 102 atoms): 445 to 1,026 s each on 16 vCPUs (AMD EPYC, Intel Xeon).", "r²SCAN response to a field in VASP, 4 runs (99 to 102 atoms): 1,269 to 2,412 s each on 16 vCPUs (AMD EPYC, Intel Xeon).", "r²SCAN+rVV10 force constants in VASP, 4 runs (99 to 102 atoms): 513 to 1,324 s each on 16 vCPUs (AMD EPYC, Intel Xeon).", "r²SCAN+rVV10 elastic constants in VASP, 6 runs (99 to 102 atoms): 853 to 1,473 s each on 16 vCPUs (AMD EPYC, Intel Xeon).", "HSE06 levels in VASP, 4 runs (99 to 102 atoms): 296 to 353 s each on 16 vCPUs (AMD EPYC).", "r²SCAN optical spectrum in VASP, 4 runs (99 to 102 atoms): 637 to 1,588 s each on 16 vCPUs (AMD EPYC, Intel Xeon)."]}